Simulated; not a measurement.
{"formula": "In2CrF8", "space_group": "C2/m", "property": "orbital make-up of the electronic states", "method": {"name": "r²SCAN+U (U = 1 eV on Cr), with Löwdin's projections of the states", "program": "our DFT code", "known_error": "In our tests on eleven compounds of Cr to Ni, VASP's U, which acts on other orbitals than our DFT code's, gave the d states 1 to 9 points more of the valence edge, in one made the lowest empty state another band's, and moved the d states' centre up by up to 0.4 eV and the anion's p down by up to 0.6 in the five where those were compared, while another choice of orbitals often changes a share by 10 to 60% of itself."}, "notes": ["Our DFT code projects the states on free atoms' orbitals, made orthogonal by Löwdin's method, and our own script averages over energy, so counts and shares are approximate.", "A shell's centre is the mean energy of the middle 80% of its filled states, over all its element's atoms, and its marks are the means around their 10% and 90% points. Its count includes its share of the bonds, so a formally empty shell has one too.", "What a shell has below the lowest energy that is counted, as in the 2s bands of N, O and F, is left out, so its count can be short.", "Energies are from the valence-band top, and states are counted down to −12 eV, or −17 for In 5s. A shell may have gaps between its marks, so its centre is a mean and needn't be a level. Weight in a distant band can pull a mark far out, and the centre too.", "The U lowers the filled states of the shell that it acts on and raises the empty ones, so these figures depend on its size.", "The shares of the highest filled and the lowest empty state are means over any states that are degenerate with them. Those within 0.3 eV can differ, since a flatter band nearby can outweigh that state.", "The rest of the states lies in shells that aren't named, such as most elements' outer s, or in no orbital, as between the atoms. Most metals' empty p shells aren't projected on, so their neighbours' counts and shares take in part of that weight.", "These states are calculated without spin–orbit coupling, which would split In 5p.", "The remaining notes are on the crystal's structure and ground state.", "In our tests on five chlorides and bromides, the gap in r²SCAN with a U was up to 1.5 eV too narrow. We have tested no fluoride, whose gap may be several eV too narrow.", "r²SCAN+U can choose the wrong magnetic order, or give one to a crystal that really has none."], "caution": "The crystal's structure or ground state is in some doubt; see the notes after the results.", "values": {"filled_shells": {"In 5s": {"electrons_per_atom": 0.4, "centre_eV": -8.96, "lower_mark_eV": -9.5, "upper_mark_eV": -7.7}, "In 5p": {"electrons_per_atom": 0.5, "centre_eV": -7.31, "lower_mark_eV": -8.0, "upper_mark_eV": -6.0}, "Cr 3d": {"electrons_per_atom": 4.3, "centre_eV": -1.68, "lower_mark_eV": -6.5, "upper_mark_eV": -0.2}, "F 2p": {"electrons_per_atom": 5.6, "centre_eV": -6.19, "lower_mark_eV": -8.1, "upper_mark_eV": -5.2}}, "shares_within_0.3_eV_of_the_valence_band_top_percent": {"Cr 3d": 84, "F 2p": 11, "In 5s": 1, "the rest": 4}, "shares_within_0.3_eV_of_the_conduction_band_bottom_percent": {"In 5s": 52, "F 2p": 10, "In 5p": 3, "Cr 3d": 1, "the rest": 34}, "shares_of_the_highest_filled_state_percent": {"Cr 3d": 83, "F 2p": 14, "the rest": 3}, "shares_of_the_lowest_empty_state_percent": {"In 5s": 53, "F 2p": 7, "Cr 3d": 1, "the rest": 38}, "other_spins_edge_below_the_valence_band_top_eV": 4.89, "other_spins_edge_above_the_conduction_band_bottom_eV": 0.17, "top_and_bottom_have_opposite_spins": false}, "structure": {"cell": {"a": 8.824, "b": 6.643, "c": 5.141, "beta": 102.92}, "sites": [["In", "4i", 0.3194, 0, 0.5637], ["Cr", "2a", 0, 0, 0], ["F", "4i", 0.1652, 0, 0.8078], ["F", "4i", 0.4383, 0, 0.2517], ["F", "8j", 0.1459, 0.1924, 0.3046]], "relaxed_in": "r²SCAN+U (U = 1 eV on Cr)", "starting_structure": "a calculated one from the Alexandria database"}, "ground_state": {"method": "r²SCAN+U", "program": "our DFT code", "energy_above_hull_meV_per_atom": 61, "magnetic_order": "ferromagnetic", "kind_of_order_is_decided_in_this_method": false}, "notes_on_the_results": {"notes": ["The remaining notes are on the crystal's structure and ground state.", "The magnetic order is undecided, since the lowest states are too close to rank with confidence.", "The gap depends on the order: in r²SCAN+U and on the same k-points, another state, with opposed spins and no net moment, has a gap that is 0.17 eV wider.", "The electrons with a U may settle in several states, and this is the lowest that a search found in this cell."]}, "run_times": {"this_property": ["Our DFT code, r²SCAN+U single point with density of states (11 atoms, 6×6×6 k-mesh, 11×11×11 k-mesh for the density of states, spin-polarised): 42 s on 16 vCPUs (AMD EPYC)."]}}